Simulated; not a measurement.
{"material": "amorphous SiO₂/largely crystalline HfO₂ with an oxide layer of 50% Eu and 50% Lu, at 10.9×10¹⁴ cations/cm²", "family": "thinner and thicker dipole layers between amorphous silica and largely crystalline hafnia", "design": {"dopant": "Eu", "codopant": "Lu", "share": 50, "cations": 12}, "added_cations_1e14_per_cm2": {"Eu": 5.44, "Lu": 5.44}, "method": "Learned potentials made this structure. NEP89 quenched the two films, and PET-MAD relaxed them, and then, with every mass set to 25 u, melted the middle of the stack at 5000 K, held it at 3200 K for 4.5 ps, cooled it to 1400 K in 9 ps and then to 100 K, and relaxed it. r²SCAN in VASP at 420 eV (PAW, Γ point, dipole correction) then relaxed it for up to 12 steps, towards 0.12 eV/Å. Atoms tagged 0 stayed where the potentials put them, and those tagged 2 moved as one body. A threshold shift is the vacuum step of a blank, which is the same stack with a layer of HfO₂, less this stack's. The learned potential is poor for open 4f shells, so it melted Y in place of Eu, and only the DFT relaxation tells the two apart. There Eu is trivalent, with its 4f electrons held in the core, so their levels are left out of the gap. Our DFT code has no PAW file of Eu, Gd or Yb with 4f in the core, so VASP calculated these cells. The undoped ones are our DFT code's. The blank's layer has as many cations as this one. What HSE06 adds to the blank is taken from a blank with eight. No cell was tested for whether bonds still join the silica to the hafnia.", "check_against_measurements": "At this dose the method failed its check. With La, Al and Y, mean shifts from the blank were 0.37 V off, where predicting no shift gives 0.29, though the three came out in the measured order. From the stack with no layer, which wasn't the check's zero, they were 0.20 V off. The measured values were interpolated or scaled from other doses, and the other elements and quantities are unchecked at this one. No measured shift was compared for Eu. No measured shift was compared for Lu.", "limits": "There is no silicon channel, gate metal or fixed charge, and the layer was put at the interface by hand. The potentials have no explicit long-range electrostatics. PET-MAD's energies favour large dipoles more than r²SCAN's do, so it probably exaggerates differences between layers. The slab's free faces can set its gap. The melt's height is fixed by an assumed volume for each oxide, which the added thickness mostly repeats.", "note": "This is one small glass. Its step scatters from glass to glass by 0.6 to 1.2 V, depending on the layer, so only the mean of many is a prediction. A state's shares are of its weight inside VASP's PAW spheres, and another division would give other shares.", "zero_of_the_shifts": "The blank only adds HfO₂ to HfO₂, which should shift nothing, yet its vacuum step lies 0.41 ± 0.05 V from that of the stack with no layer, for an unknown cause. So the zero of these shifts is unsure by about that much, and those from the blank were mostly more negative than the measured ones.", "threshold_shift_of_all_cells_V": {"mean": -0.545, "standard_error": 0.083, "cells": 128, "mean_from_the_stack_with_no_layer": -0.135}, "r2SCAN": {"vacuum_step_hafnia_less_silica_eV": 0.367, "slab_gap_eV": 3.376, "highest_filled_state_shares": {"O": 0.95, "Si": 0.0, "Hf": 0.05, "Lu": 0.0, "Eu": 0.01}, "lowest_empty_state_shares": {"O": 0.27, "Si": 0.11, "Hf": 0.01, "Lu": 0.06, "Eu": 0.56}, "threshold_shift_V": -2.084, "largest_force_left_eV_per_angstrom": 0.193, "dopants": {"Eu": {"effective_coordination_number": 4.92, "oxygen_bond_angstrom": 2.279, "share_of_its_oxygens_on_Si": 0.46, "share_of_its_oxygens_on_Hf": 0.39}, "Lu": {"effective_coordination_number": 5.27, "oxygen_bond_angstrom": 2.158, "share_of_its_oxygens_on_Si": 0.31, "share_of_its_oxygens_on_Hf": 0.58}}, "Si_O_Si_bridges": 41, "oxygens_on_one_Si": 14, "O_O_bonds": 0}, "structure_from_the_learned_potentials": {"cell_angstrom": [10.5, 10.5, 30.0], "elements": "O O Si O O O O O O Si Si Si Si O O Si O Si O O O Si Si O O Si O O Si O O O O Si O Si Si O O Si O O O O O O O O Si O O O Si O O O O Si Si Si Si O Si Si O O O O O Si O O Hf O O Hf O Hf Hf O O O Hf Hf O O Hf O Hf O Hf O O O Hf O Hf O O O O O Hf O O O O O O O O O O O O O O O O Hf O O Hf Hf O O O Hf O O Hf Hf O O O Hf O O Hf Hf O Hf Hf Hf Lu O Eu Eu O O Lu Eu Eu O O Eu O O Lu O O Lu O O O O Lu O O Lu O Eu O O", "tags": "110010010100100011101110111010101001111001101001011001010110000100111010212121212121211122222212111112212222111211112111111211222211222212212122111111111111111111111111111111", "positions_angstrom": [[10.408, 2.515, 12.896], [4.323, 8.566, 9.783], [0.344, 5.976, 6.075], [9.718, 9.804, 5.264], [4.066, 5.309, 9.733], [4.152, 6.838, 7.762], [7.251, 0.693, 5.148], [0.34, 0.161, 11.894], [0.529, 8.757, 7.382], [7.0, 9.055, 11.082], [0.458, 9.596, 8.754], [3.5, 6.407, 6.335], [4.602, 6.181, 13.787], [6.832, 5.11, 6.625], [0.654, 3.058, 7.807], [5.507, 4.121, 6.494], [6.846, 10.005, 9.736], [9.94, 9.359, 11.431], [8.031, 5.796, 8.966], [6.113, 8.684, 7.768], [1.866, 2.269, 9.865], [5.033, 4.035, 9.557], [7.45, 5.78, 10.454], [4.323, 5.068, 5.878], [10.324, 8.031, 12.216], [2.799, 2.886, 10.978], [4.484, 5.602, 12.277], [5.189, 3.599, 8.002], [0.464, 2.1, 9.094], [5.562, 2.706, 5.622], [6.42, 4.466, 10.343], [8.28, 10.356, 7.351], [8.358, 9.62, 11.808], [6.818, 10.139, 8.034], [4.544, 0.043, 5.232], [10.329, 4.872, 15.706], [3.33, 5.679, 11.13], [6.039, 9.11, 12.438], [9.774, 9.266, 9.802], [5.759, 1.071, 5.785], [3.595, 9.379, 7.382], [3.378, 6.504, 17.349], [5.19, 9.212, 15.019], [9.48, 6.137, 7.005], [6.102, 6.884, 13.873], [8.721, 3.647, 7.355], [3.735, 7.748, 5.373], [1.769, 9.179, 9.655], [0.486, 8.895, 5.748], [9.695, 2.39, 10.054], [2.569, 7.066, 11.023], [1.92, 6.02, 6.553], [4.563, 8.34, 8.186], [10.063, 5.575, 17.143], [1.916, 9.595, 5.304], [4.351, 2.849, 10.467], [0.292, 7.362, 5.179], [2.91, 8.643, 10.669], [6.256, 8.552, 14.012], [8.717, 0.44, 5.88], [3.476, 9.358, 5.754], [0.119, 4.393, 5.596], [10.071, 3.192, 6.591], [1.046, 1.354, 12.736], [9.642, 1.796, 5.878], [0.574, 0.648, 8.378], [3.034, 9.492, 12.006], [7.783, 8.64, 14.566], [4.248, 5.036, 14.895], [8.234, 5.179, 7.492], [7.141, 7.374, 10.852], [5.866, 0.78, 7.381], [6.604, 5.935, 23.325], [10.121, 5.645, 21.199], [4.855, 7.048, 23.034], [6.564, 6.957, 19.39], [6.603, 4.562, 24.797], [4.846, 4.253, 20.753], [1.357, 3.271, 24.425], [6.553, 8.42, 20.947], [3.106, 4.562, 24.796], [7.787, 8.501, 18.77], [8.356, 8.521, 24.421], [6.327, 1.867, 15.261], [1.358, 9.776, 22.839], [9.862, 0.3, 16.433], [8.427, 4.446, 20.793], [8.461, 5.867, 19.25], [3.104, 5.935, 23.323], [3.105, 9.812, 24.797], [10.105, 0.688, 23.321], [10.105, 4.564, 24.798], [3.106, 2.121, 24.852], [6.606, 7.371, 24.85], [1.416, 9.614, 20.658], [1.357, 4.526, 22.842], [10.247, 7.014, 18.945], [10.037, 3.124, 21.089], [6.66, 3.146, 21.057], [9.569, 3.44, 15.943], [3.339, 3.185, 16.967], [8.354, 4.526, 22.842], [8.356, 3.271, 24.425], [3.144, 8.383, 20.921], [10.105, 2.123, 24.849], [3.104, 7.37, 24.848], [4.855, 1.8, 23.035], [10.105, 7.374, 24.849], [5.229, 3.156, 18.94], [6.492, 3.493, 16.315], [6.593, 0.461, 21.175], [8.354, 9.776, 22.837], [8.356, 0.562, 19.224], [10.12, 0.4, 21.193], [5.058, 0.472, 19.111], [4.85, 8.304, 18.95], [8.355, 7.05, 23.034], [3.079, 0.382, 21.095], [6.662, 5.701, 21.126], [6.656, 1.801, 19.585], [3.085, 5.682, 21.185], [7.811, 1.972, 13.848], [10.075, 1.776, 19.626], [6.605, 0.685, 23.325], [1.635, 8.363, 18.913], [1.372, 4.726, 15.245], [10.104, 9.814, 24.791], [1.356, 8.521, 24.421], [4.855, 9.773, 22.84], [1.357, 1.802, 23.034], [8.28, 9.534, 20.629], [1.339, 4.332, 20.685], [4.856, 4.524, 22.84], [6.606, 2.121, 24.851], [6.606, 9.812, 24.796], [4.856, 8.519, 24.424], [3.131, 3.213, 20.642], [8.355, 1.802, 23.034], [3.105, 0.685, 23.326], [3.113, 6.951, 19.434], [1.355, 7.051, 23.033], [4.815, 9.607, 20.716], [10.104, 5.936, 23.326], [4.856, 3.27, 24.423], [1.138, 9.718, 17.191], [6.656, 0.435, 16.606], [8.751, 6.996, 13.202], [8.34, 9.329, 16.81], [4.809, 5.701, 19.335], [8.398, 5.242, 11.666], [9.7, 1.681, 14.915], [2.965, 3.067, 14.968], [3.16, 9.71, 14.141], [2.5, 1.97, 12.296], [1.803, 8.693, 15.453], [3.05, 1.91, 18.779], [6.595, 6.077, 17.473], [10.079, 8.188, 17.349], [2.32, 6.683, 15.632], [9.537, 5.7, 14.565], [1.108, 0.442, 19.091], [4.822, 4.784, 17.278], [1.365, 1.008, 14.3], [10.018, 8.428, 20.441], [3.512, 7.339, 14.001], [1.372, 5.823, 19.258], [8.106, 4.577, 17.417], [4.54, 1.619, 14.533], [3.114, 0.176, 17.064], [4.902, 9.758, 17.309], [1.057, 3.037, 19.064], [8.636, 2.977, 11.801], [8.347, 3.126, 19.031], [2.358, 4.394, 11.423]]}, "structure_after_r2SCAN": {"cell_angstrom": [10.5, 10.5, 30.0], "elements": "O O Si O O O O O O Si Si Si Si O O Si O Si O O O Si Si O O Si O O Si O O O O Si O Si Si O O Si O O O O O O O O Si O O O Si O O O O Si Si Si Si O Si Si O O O O O Si O O Hf O O Hf O Hf Hf O O O Hf Hf O O Hf O Hf O Hf O O O Hf O Hf O O O O O Hf O O O O O O O O O O O O O O O O Hf O O Hf Hf O O O Hf O O Hf Hf O O O Hf O O Hf Hf O Hf Hf Hf Lu O Eu Eu O O Lu Eu Eu O O Eu O O Lu O O Lu O O O O Lu O O Lu O Eu O O", "tags": "110010010100100011101110111010101001111001101001011001010110000100111010212121212121211122222212111112212222111211112111111211222211222212212122111111111111111111111111111111", "positions_angstrom": [[10.523, 2.528, 12.802], [4.3, 8.528, 9.778], [0.344, 5.976, 6.075], [9.718, 9.804, 5.264], [3.846, 5.191, 9.638], [4.152, 6.838, 7.762], [7.251, 0.693, 5.148], [0.289, 0.161, 11.754], [0.529, 8.757, 7.382], [6.956, 9.09, 11.035], [0.458, 9.596, 8.754], [3.5, 6.407, 6.335], [4.651, 6.231, 13.633], [6.832, 5.11, 6.625], [0.654, 3.058, 7.807], [5.507, 4.121, 6.494], [6.823, 10.073, 9.714], [9.925, 9.321, 11.362], [8.002, 5.833, 8.928], [6.113, 8.684, 7.768], [1.845, 2.358, 9.857], [4.966, 4.034, 9.532], [7.359, 5.863, 10.387], [4.323, 5.068, 5.878], [10.38, 8.019, 12.143], [2.834, 2.852, 10.979], [4.566, 5.733, 12.088], [5.189, 3.599, 8.002], [0.453, 2.103, 9.093], [5.562, 2.706, 5.622], [6.308, 4.592, 10.273], [8.28, 10.356, 7.351], [8.351, 9.54, 11.757], [6.818, 10.139, 8.034], [4.544, 0.043, 5.232], [10.296, 4.769, 15.471], [3.285, 5.66, 11.087], [6.001, 9.191, 12.377], [9.744, 9.219, 9.736], [5.759, 1.071, 5.785], [3.595, 9.379, 7.382], [3.32, 6.464, 17.086], [5.233, 9.191, 14.969], [9.48, 6.137, 7.005], [6.151, 6.925, 13.746], [8.721, 3.647, 7.355], [3.735, 7.748, 5.373], [1.761, 9.157, 9.618], [0.486, 8.895, 5.748], [9.668, 2.385, 10.014], [2.49, 7.026, 10.967], [1.92, 6.02, 6.553], [4.563, 8.34, 8.186], [10.009, 5.633, 16.807], [1.916, 9.595, 5.304], [4.375, 2.808, 10.447], [0.292, 7.362, 5.179], [2.873, 8.608, 10.651], [6.273, 8.594, 13.914], [8.717, 0.44, 5.88], [3.476, 9.358, 5.754], [0.119, 4.393, 5.596], [10.071, 3.192, 6.591], [1.064, 1.284, 12.614], [9.642, 1.796, 5.878], [0.574, 0.648, 8.378], [2.977, 9.489, 11.951], [7.8, 8.706, 14.445], [4.279, 5.037, 14.67], [8.234, 5.179, 7.492], [7.026, 7.442, 10.728], [5.866, 0.78, 7.381], [6.522, 5.946, 22.972], [10.046, 5.655, 20.832], [4.773, 7.06, 22.681], [6.464, 6.931, 19.117], [6.52, 4.573, 24.444], [4.795, 4.232, 20.437], [1.274, 3.282, 24.072], [6.446, 8.396, 20.695], [3.024, 4.574, 24.443], [7.629, 8.499, 18.558], [8.273, 8.533, 24.068], [6.336, 1.918, 15.058], [1.276, 9.788, 22.486], [9.886, 0.31, 16.287], [8.347, 4.41, 20.461], [8.382, 5.847, 18.938], [3.022, 5.946, 22.97], [3.022, 9.823, 24.444], [10.023, 0.7, 22.968], [10.023, 4.576, 24.445], [3.023, 2.132, 24.499], [6.523, 7.382, 24.497], [1.342, 9.606, 20.358], [1.274, 4.537, 22.488], [10.187, 6.972, 18.747], [9.949, 3.123, 20.734], [6.598, 3.125, 20.71], [9.655, 3.323, 15.88], [3.31, 3.152, 16.647], [8.271, 4.538, 22.489], [8.273, 3.282, 24.072], [3.073, 8.38, 20.622], [10.023, 2.134, 24.496], [3.022, 7.382, 24.495], [4.773, 1.811, 22.682], [10.023, 7.385, 24.496], [5.165, 3.142, 18.618], [6.476, 3.585, 16.018], [6.538, 0.459, 20.827], [8.271, 9.787, 22.484], [8.293, 0.518, 18.875], [10.045, 0.417, 20.852], [4.969, 0.453, 18.832], [4.767, 8.271, 18.673], [8.272, 7.062, 22.681], [2.994, 0.38, 20.758], [6.582, 5.672, 20.799], [6.59, 1.783, 19.233], [3.005, 5.682, 20.858], [7.89, 1.938, 13.726], [10.002, 1.753, 19.283], [6.522, 0.697, 22.972], [1.553, 8.317, 18.661], [1.321, 4.744, 14.952], [10.022, 9.826, 24.438], [1.274, 8.533, 24.068], [4.772, 9.784, 22.487], [1.274, 1.814, 22.681], [8.173, 9.527, 20.342], [1.26, 4.313, 20.362], [4.774, 4.535, 22.486], [6.524, 2.132, 24.498], [6.523, 9.824, 24.443], [4.773, 8.53, 24.07], [3.063, 3.233, 20.329], [8.272, 1.813, 22.68], [3.022, 0.697, 22.972], [3.042, 6.926, 19.15], [1.272, 7.062, 22.68], [4.734, 9.578, 20.421], [10.022, 5.948, 22.972], [4.774, 3.281, 24.07], [1.066, 9.615, 16.956], [6.558, 0.594, 16.488], [8.752, 6.998, 13.158], [8.253, 9.436, 16.692], [4.734, 5.674, 19.038], [8.328, 5.345, 11.574], [9.767, 1.638, 14.781], [2.942, 3.064, 14.609], [3.121, 9.723, 14.141], [2.552, 1.837, 12.211], [1.577, 8.55, 15.197], [2.98, 1.878, 18.512], [6.512, 6.074, 17.202], [9.958, 8.193, 17.195], [2.265, 6.634, 15.398], [9.341, 5.322, 14.278], [1.047, 0.406, 18.773], [4.77, 4.76, 17.006], [1.341, 0.915, 14.176], [9.925, 8.437, 20.162], [3.553, 7.371, 13.884], [1.313, 5.781, 18.941], [8.059, 4.62, 17.129], [4.608, 1.634, 14.262], [3.071, -0.021, 16.616], [4.882, 9.743, 17.096], [0.982, 3.023, 18.759], [8.665, 3.088, 11.823], [8.26, 3.109, 18.694], [2.443, 4.332, 11.592]]}, "run_times": ["melt and quench of 2 cells with the learned potential PET-MAD, 64 runs (174 atoms): 2,977 to 5,186 s each on 4 vCPUs (AMD EPYC, Intel Xeon).", "r²SCAN relaxation in VASP, 128 runs (174 atoms): 2,202 to 7,858 s each on 16 vCPUs (AMD EPYC, Intel Xeon).", "HSE06 single point in VASP, 4 runs (174 atoms): 1,638 to 2,605 s each on 16 vCPUs (AMD EPYC, Intel Xeon)."]}